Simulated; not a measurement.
{"formula": "BaYCuTe2S", "space_group": "Cmcm", "property": "electronic permittivity and Born charges", "method": {"name": "HSE06 perturbation theory, with the ions held, on the structure from r²SCAN+rVV10", "program": "dft", "known_error": "In our tests of HSE06 on 19 crystals without moments, the electronic permittivity was typically 2% from the measured one, and at worst 35% too low."}, "notes": ["The indices and the reflectance, at normal incidence, hold well below the gap and above the vibrations, and the polarisability is by Clausius and Mossotti's relation. A single permittivity is a mean over directions, and the single index and the reflectance follow from the mean electronic permittivity. The principal indices are listed lowest first, and the birefringence is their spread.", "Tensors have x along a and y in the plane of a and b, and a Born tensor is that of the atom at its site's listed position, with a row for each direction of the field.", "The structure's stability wasn't tested in HSE06.", "The values leave out spin–orbit coupling.", "The remaining notes are on the crystal's structure and ground state.", "r²SCAN+rVV10 puts Cu's and Ag's filled d levels too high, so such a compound's gap is typically 0.6 to 1.1 eV too narrow, and can close.", "With spin–orbit coupling a gap in r²SCAN+rVV10 is usually too narrow, so it needn't be nearer the real one than the gap without."], "caution": "Some of these results are doubtful; see the notes after them.", "structure": {"cell": {"a": 4.253, "b": 14.665, "c": 10.612}, "sites": [["Ba", "4c", 0, 0.2783, 0.25], ["Y", "4a", 0, 0, 0], ["Cu", "4c", 0, 0.5241, 0.25], ["Te", "8f", 0, 0.3586, 0.5625], ["S", "4c", 0, 0.9431, 0.25]], "relaxed_in": "r²SCAN+rVV10", "starting_structure": "a calculated one from the Open Quantum Materials Database"}, "values": {"electronic_permittivity": 7.3, "refractive_index": 2.7, "principal_refractive_indices": [2.658, 2.701, 2.745], "birefringence": 0.086, "reflectance_below_the_gap": 0.211, "electronic_polarisability_Å3_per_formula_unit": 26.8, "electronic_permittivity_tensor": [[7.53, 0, 0], [0, 7.07, 0], [0, 0, 7.29]], "born_charges_e": [{"site": "Ba", "mean": 2.89, "tensor": [[2.37, 0, 0], [0, 3.5, 0], [0, 0, 2.8]]}, {"site": "Y", "mean": 3.71, "tensor": [[4.36, 0, 0], [0, 2.67, 0.55], [0, 0.32, 4.12]]}, {"site": "Cu", "mean": 0.63, "tensor": [[0.76, 0, 0], [0, 0.55, 0], [0, 0, 0.58]]}, {"site": "Te", "mean": -2.32, "tensor": [[-2.59, 0, 0], [0, -2.32, 0.25], [0, 0.42, -2.04]]}, {"site": "S", "mean": -2.6, "tensor": [[-2.3, 0, 0], [0, -2.08, 0], [0, 0, -3.42]]}]}, "ground_state": {"method": "r²SCAN+rVV10", "program": "dft", "energy_above_hull_meV_per_atom": 14, "magnetic_order": "none"}, "notes_on_the_results": {"notes": ["Those differ slightly, which adds to the error of any difference between the runs, and can by itself fail a check.", "The field's first k-mesh was too coarse, so HSE06's response is from a finer one.", "Where the gap without exact exchange is narrow or closed, as it is here, HSE06's electronic permittivity can be far off."]}, "run_times": {"this_property": ["HSE06 single point (12 atoms, 24 k-points): 16 s on 16 vCPUs (AMD EPYC).", "HSE06 DFPT permittivity and Born charges with their ground state (12 atoms, 24 k-points): 13 min on 32 vCPUs (Intel Xeon).", "r²SCAN DFPT permittivity and Born charges with their ground state (12 atoms, 24 k-points): 1.8 min on 16 vCPUs (AMD EPYC).", "r²SCAN DFPT permittivity and Born charges with their ground state (12 atoms, 80 k-points, 240-point k-mesh for the density and further k-points of its own for the field's response): 2.1 min on 16 vCPUs (AMD EPYC).", "HSE06 DFPT permittivity and Born charges with their ground state (12 atoms, 108 k-points, further k-points of its own for the field's response): 3.1 min on 32 vCPUs (AMD EPYC).", "Together these used 9.6 vCPU-hours."]}}